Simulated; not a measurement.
{"formula": "CdTiO3", "space_group": "Pna2_1", "property": "orbital make-up of the electronic states", "method": {"name": "r²SCAN, with Löwdin's projections of the states", "program": "our DFT code", "known_error": "In our tests on 61 crystals, our DFT code and VASP agreed within 0.05 eV on a centre and 1 point on a share nine times in ten, but another choice of orbitals often changes a share by 10 to 60% of itself, and typically moves a centre by 0.1 eV, or by 0.3 for an early metal's d and 0.7 for a metal's p."}, "notes": ["Our DFT code projects the states on free atoms' orbitals, made orthogonal by Löwdin's method, and our own script averages over energy, so counts and shares are approximate.", "A shell's centre is the mean energy of the middle 80% of its filled states, over all its element's atoms, and its marks are the means around their 10% and 90% points. Its count includes its share of the bonds, so a formally empty shell has one too.", "What a shell has below the lowest energy that is counted, as in the 2s bands of N, O and F, is left out, so its count can be short.", "In our tests against measurement (in arXiv:1505.05245 and arXiv:2007.11150), r²SCAN put the d states of Zn and Cd 1.6 to 3.2 eV too high.", "Energies are from the valence-band top, and states are counted down to −12 eV, or −17 for Cd 4d. A shell may have gaps between its marks, so its centre is a mean and needn't be a level. Weight in a distant band can pull a mark far out, and the centre too.", "The shares of the highest filled and the lowest empty state are means over any states that are degenerate with them. Those within 0.3 eV can differ, since a flatter band nearby can outweigh that state.", "The rest of the states lies in shells that aren't named, such as most elements' outer s, or in no orbital, as between the atoms. Most metals' empty p shells aren't projected on, so their neighbours' counts and shares take in part of that weight.", "The remaining notes are on the crystal's structure and ground state.", "A real form can lie above another if it is made at high pressure or temperature. DFT can also misrank two forms, as r²SCAN puts rutile above anatase, and hcp Co above bcc.", "The gap in r²SCAN is typically 20 to 30% too narrow, by our tests."], "caution": "The crystal's structure or ground state is in some doubt; see the notes after the results.", "values": {"filled_shells": {"Cd 4d": {"electrons_per_atom": 9.9, "centre_eV": -6.46, "lower_mark_eV": -6.8, "upper_mark_eV": -4.9}, "Ti 3d": {"electrons_per_atom": 2.0, "centre_eV": -3.19, "lower_mark_eV": -4.9, "upper_mark_eV": -1.2}, "O 2p": {"electrons_per_atom": 5.0, "centre_eV": -2.24, "lower_mark_eV": -4.7, "upper_mark_eV": -0.5}}, "shares_within_0.3_eV_of_the_valence_band_top_percent": {"O 2p": 92, "Cd 4d": 5, "Ti 3d": 1, "the rest": 1}, "shares_within_0.3_eV_of_the_conduction_band_bottom_percent": {"Ti 3d": 91, "O 2p": 6, "the rest": 3}, "shares_of_the_highest_filled_state_percent": {"O 2p": 93, "Cd 4d": 5, "Ti 3d": 1, "the rest": 1}, "shares_of_the_lowest_empty_state_percent": {"Ti 3d": 95, "O 2p": 4, "the rest": 1}}, "structure": {"cell": {"a": 5.428, "b": 5.302, "c": 7.67}, "sites": [["Cd", "4a", 0.0396, 0.0103, 0], ["Ti", "4a", 0.0072, 0.499, 0.2517], ["O", "4a", 0.0295, 0.4071, 0.4883], ["O", "4a", 0.1926, 0.8021, 0.2872], ["O", "4a", 0.2157, 0.7951, 0.6902]], "relaxed_in": "r²SCAN", "starting_structure": "a calculated one from the Materials Project"}, "ground_state": {"method": "r²SCAN", "program": "our DFT code", "energy_above_hull_meV_per_atom": 26, "magnetic_order": "none"}, "notes_on_the_results": {"notes": ["The remaining notes are on the crystal's structure and ground state.", "The crystal lies 26 meV per atom above another structure of this formula, one from the Materials Project in space group R-3."]}, "run_times": {"this_property": ["Our DFT code, r²SCAN single point with density of states (20 atoms, 100 k-points, 880-point k-mesh for the density of states): 59 s on 16 vCPUs (AMD EPYC)."]}}